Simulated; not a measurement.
{"formula": "Cs3Al2F9", "space_group": "P6_3/mmc", "property": "electric field gradients and quadrupole couplings", "method": {"name": "r²SCAN", "program": "dft", "known_error": "In our tests on 74 crystals, 83 quadrupole couplings of various elements lay typically 10% from the measured ones, and within 25% four times in five, though small ones can be far off."}, "notes": ["The gradients are for atoms at rest. Vzz is the tensor's principal value of largest size. A coupling is the size of eQVzz/h, for the isotope's tabulated quadrupole moment Q (Stone, IAEA, INDC(NDS)-0833, 2021). A site's number counts its element's sites in the structure's order.", "The remaining notes are on the crystal's structure and ground state.", "The gap of a halide in r²SCAN is typically 25 to 35% too narrow, by our tests."], "structure": {"cell": {"a": 6.252, "c": 14.503}, "sites": [["Cs", "2c", "1/3", "2/3", 0.25], ["Cs", "4f", "1/3", "2/3", 0.5645], ["Al", "4e", 0, 0, 0.1562], ["F", "6h", 0.874, 0.748, 0.25], ["F", "12k", 0.1415, 0.283, 0.0992]], "relaxed_in": "r²SCAN", "starting_structure": "a measured one from the Crystallography Open Database"}, "values": {"sites": {"Cs1": {"Vzz_1e21_V_per_m2": -2.17, "asymmetry": 0.0, "isotope": "133Cs", "quadrupole_coupling_size_MHz": 0.18, "highest_NQR_line_MHz": 0.039}, "Cs2": {"Vzz_1e21_V_per_m2": 4.85, "asymmetry": 0.0, "isotope": "133Cs", "quadrupole_coupling_size_MHz": 0.402, "highest_NQR_line_MHz": 0.086}, "Al": {"Vzz_1e21_V_per_m2": 0.88, "asymmetry": 0.0, "Vzz_axis": "along c", "isotope": "27Al", "quadrupole_coupling_size_MHz": 3.1, "highest_NQR_line_MHz": 0.931}, "F1": {"Vzz_1e21_V_per_m2": -6.48, "asymmetry": 0.29}, "F2": {"Vzz_1e21_V_per_m2": 6.45, "asymmetry": 0.25}}}, "ground_state": {"method": "r²SCAN", "program": "dft", "energy_above_hull_meV_per_atom": 0, "magnetic_order": "none"}, "notes_on_the_results": {"notes": ["By Löwdin's projections, Al's p orbital along the axis of Vzz holds 0.36 electrons, and the two across it 0.38 each on average. These counts move charge from anions to cations, so they compare only between sites with like neighbours, and to about 0.03 electron. In our tests an imbalance of under 0.2 electron followed the gradient poorly."]}, "run_times": {"this_property": ["r²SCAN single point with electric field gradients (28 atoms, 108 k-points): 18 s on 4 vCPUs (AMD EPYC).", "r²SCAN single point (28 atoms, 108 k-points): 20 s on 4 vCPUs (AMD EPYC).", "Together these used 2.5 vCPU-minutes."]}}